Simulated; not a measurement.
{"formula": "TlAsS2", "space_group": "P2_1/c", "property": "spin–orbit splittings at the band edges", "method": {"name": "r²SCAN with spin–orbit coupling", "program": "dft", "known_error": "In our tests on 11 semiconductors with no atom heavier than tellurium, r²SCAN's split-off energies were typically 5% under the measured ones (in Carrier and Wei, arXiv:cond-mat/0403409), while its gaps are usually too narrow, and its spin splittings have had only one test against measurement (Sakano et al., arXiv:1205.3005)."}, "notes": ["The bands, and so the gap, were made self-consistent with spin–orbit coupling, with no atom moved.", "The crystal has an inversion, which with time reversal keeps every level twofold, so no band's spins are split.", "Coordinates of k are in the reciprocal axes of the conventional cell.", "The remaining notes are on the crystal's structure and ground state.", "The gap in r²SCAN+rVV10 is typically 20 to 30% too narrow, by our tests."], "caution": "The crystal's structure or ground state is in some doubt; see the notes after the results.", "structure": {"cell": {"a": 6.097, "b": 11.36, "c": 12.3, "beta": 104.65}, "sites": [["Tl", "4e", 0.165, 0.1864, 0.0539], ["Tl", "4e", 0.2677, 0.5572, 0.8992], ["As", "4e", 0.2244, 0.6648, 0.1941], ["As", "4e", 0.4635, 0.0886, 0.8632], ["S", "4e", 0.1874, 0.5577, 0.6497], ["S", "4e", 0.2679, 0.0388, 0.681], ["S", "4e", 0.2788, 0.6851, 0.3754], ["S", "4e", 0.421, 0.2109, 0.3319]], "relaxed_in": "r²SCAN+rVV10", "starting_structure": "a measured one from the Crystallography Open Database"}, "values": {"r²SCAN_gap_without_the_coupling_eV": 1.77, "r²SCAN_gap_with_the_coupling_eV": 1.69, "valence_top_at": "near k = (0.42, 0, −0.42)", "conduction_bottom_at": "Γ", "valence_spin_splitting_meV": 0, "valence_spin_splitting_coefficient_α_eV_Å": 0, "conduction_spin_splitting_meV": 0, "conduction_spin_splitting_coefficient_α_eV_Å": 0}, "measured": ["Measured: band gap 1.8 eV (lorandite)."], "ground_state": {"method": "r²SCAN+rVV10", "program": "dft", "energy_above_hull_meV_per_atom": 0, "magnetic_order": "none"}, "notes_on_the_results": {"notes": ["Without the coupling, neither edge is a threefold level that lies clear of the other bands, so no split-off energy is given.", "The remaining notes are on the crystal's structure and ground state.", "Learned potentials relaxed some other structures of this formula and put them higher, and DFT didn't calculate them, so one may still be lower."]}, "run_times": {"this_property": ["r²SCAN single point (32 atoms, 12 k-points): 28 s on 4 vCPUs (Intel Xeon).", "r²SCAN single point (32 atoms, 54 k-points): 21 s on 16 vCPUs (Intel Xeon).", "r²SCAN single point with band energies, 3 runs (32 atoms, 12 k-points): from 12 s (bands at 17 k-points) to 46 s (bands at 63 k-points) on 16 vCPUs, summing to 84 s.", "r²SCAN+SOC single point with band energies (32 atoms, 12 k-points, with a search for the band edges over many further k-points): 79 s on 16 vCPUs (Intel Xeon).", "Together these used 51 vCPU-minutes."]}}